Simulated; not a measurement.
{"material": "amorphous Dy₀.₆Al₀.₄O₁.₅ on InP", "family": "amorphous insulators on silicon, germanium and other cubic channels", "design": {"channel": "InP", "host": "Dy", "guest": "Al", "share": 0.4, "nitrogen": 0}, "what": "one cell of amorphous Dy₀.₆Al₀.₄O₁.₅", "formula": "Al17Dy25O63", "method": "Quenched from the melt with the learned potential PET-MAD, which also gave the vibrations, and relaxed with its cell in r²SCAN (our DFT code). The gap with vibrations is from one snapshot, so its difference from the gap at rest is noisy. A gap is at Γ. It passes over one filled level for every 20 anions, and up to as many empty ones that are spread over fewer than ten atoms. The optical permittivity is from r²SCAN in VASP.", "check_against_measurements": {"summary": "This method failed its check, against internal photoemission from one group on 12 channels and photoemission from seven groups on silicon. Between channels, a change in the insulator's conduction edge over the channel's valence edge was 0.68 eV off (root mean square), where 0.5 was allowed and predicting no change gives 0.70. A change of insulator was 0.69 eV off for electrons, against 0.64, and 0.87 for holes, against 0.92. Without silica, both were about twice as far off as predicting no change. Against internal photoemission, the conduction edges of insulators other than silica lay 0.5 eV too low on silicon, on average, and 0.5 eV too high on germanium. Barriers for holes were 0.7 eV too high on average, and Al₂O₃'s and HfO₂'s on silicon 0.9 to 2.3 eV too high. Nine of the alloy channels weren't compared, SiGe among them. The channel's gap, which the barrier for electrons subtracts, is unchecked, as are the density, the permittivity and the bonds.", "properties": {}}, "known_limit": "Where our DFT code holds a lanthanide's 4f shell in the core, it uses pslibrary's PAW files with an added f projector. That projector was set by agreement with VASP, so a repeat in VASP isn't wholly independent.", "caveats": ["The learned potential treated Dy as Y. DFT has Dy with its 4f shell in the core, so the edges leave out any 4f levels.", "By our own rule, a cell is partly crystallised if its cations' strongest Bragg peak is over half a perfect crystal's. Glassy ones have 0.15 to 0.4 of it, and some lie between.", "The hybrid's gaps of these glasses can miss those of real films by about 2 eV either way. Silica's is 9.9 eV against a measured 8.9 (Afanas'ev and Stesmans, 2000)."], "quench_ps": 13.8, "partly_crystallised": false, "density_g_cm3": 6.225, "optical_permittivity_zz": 3.273, "gap_ev": {"r2scan": 4.163, "hse06": 5.151, "dielectric_dependent_pbe0": 6.391, "dielectric_dependent_pbe0_with_vibrations": 6.319}, "cations": {"Al": {"anions_around": 4.294, "median_bond_angstrom": 1.781}, "Dy": {"anions_around": 6.84, "median_bond_angstrom": 2.313}}, "largest_force_left_ev_angstrom": 0.027, "structure_from_learned_potential": {"lattice_angstrom": [[11.425, 0.0, 0.0], [0.0, 11.425, 0.0], [0.0, 0.0, 11.425]], "sites_fractional": [["O", 0.1446, 0.1413, 0.115], ["Al", 0.8475, 0.0156, 0.2272], ["Dy", 0.1839, 0.7339, 0.887], ["Dy", 0.7311, 0.8944, 0.7], ["Al", 0.7509, 0.0664, 0.4799], ["O", 0.5419, 0.5588, 0.8506], ["O", 0.3427, 0.7083, 0.7413], ["Al", 0.8346, 0.377, 0.7851], ["O", 0.981, 0.9798, 0.1483], ["O", 0.9385, 0.2928, 0.7021], ["Dy", 0.0171, 0.1734, 0.5371], ["O", 0.0339, 0.427, 0.9432], ["O", 0.8636, 0.1895, 0.1706], ["Al", 0.6956, 0.9957, 0.0002], ["O", 0.8632, 0.5274, 0.7706], ["O", 0.3274, 0.0618, 0.7822], ["O", 0.7366, 0.5095, 0.0172], ["O", 0.2004, 0.9047, 0.1202], ["O", 0.3397, 0.8496, 0.9148], ["Dy", 0.3184, 0.8972, 0.6837], ["O", 0.8766, 0.0406, 0.3838], ["O", 0.835, 0.2864, 0.9126], ["Al", 0.481, 0.4346, 0.4874], ["O", 0.6983, 0.7307, 0.7987], ["O", 0.1739, 0.6372, 0.0635], ["O", 0.2746, 0.423, 0.7936], ["O", 0.537, 0.6898, 0.0529], ["Dy", 0.5096, 0.1131, 0.1673], ["O", 0.3342, 0.9129, 0.4865], ["O", 0.2161, 0.4202, 0.3703], ["O", 0.9779, 0.0629, 0.9242], ["Dy", 0.0373, 0.4841, 0.3391], ["Dy", 0.2077, 0.0409, 0.9346], ["Dy", 0.9142, 0.8362, 0.4172], ["O", 0.5121, 0.4725, 0.343], ["O", 0.7148, 0.1343, 0.6208], ["O", 0.1317, 0.0174, 0.5656], ["O", 0.5649, 0.9112, 0.9951], ["Dy", 0.5137, 0.765, 0.8653], ["O", 0.6981, 0.3693, 0.7149], ["Al", 0.1955, 0.9648, 0.4346], ["Dy", 0.0898, 0.4209, 0.7669], ["O", 0.156, 0.2185, 0.866], ["O", 0.0454, 0.804, 0.5568], ["O", 0.9975, 0.666, 0.3354], ["O", 0.7866, 0.2449, 0.4191], ["Dy", 0.6607, 0.8083, 0.1778], ["Al", 0.6189, 0.253, 0.6505], ["O", 0.5838, 0.7636, 0.3553], ["Dy", 0.0224, 0.248, 0.0138], ["Dy", 0.8598, 0.1303, 0.7875], ["Al", 0.2068, 0.4067, 0.5194], ["O", 0.4819, 0.9396, 0.2411], ["O", 0.7277, 0.631, 0.2255], ["Dy", 0.8797, 0.6975, 0.8933], ["Dy", 0.6898, 0.5694, 0.6959], ["O", 0.7943, 0.6414, 0.5404], ["Al", 0.6384, 0.2411, 0.389], ["O", 0.7067, 0.0126, 0.1585], ["O", 0.6191, 0.2803, 0.2425], ["Dy", 0.3839, 0.8678, 0.0947], ["Dy", 0.5205, 0.9206, 0.428], ["O", 0.7116, 0.0267, 0.8447], ["O", 0.9227, 0.0238, 0.6455], ["O", 0.2035, 0.0854, 0.333], ["Dy", 0.0549, 0.7636, 0.1748], ["Al", 0.8785, 0.2753, 0.2979], ["O", 0.6181, 0.1518, 0.0067], ["O", 0.565, 0.3061, 0.5088], ["Al", 0.5825, 0.5488, 0.005], ["O", 0.0964, 0.8964, 0.3303], ["O", 0.5356, 0.4244, 0.0807], ["Dy", 0.9785, 0.644, 0.6232], ["Al", 0.0776, 0.5166, 0.0581], ["Dy", 0.7155, 0.3035, 0.065], ["Al", 0.0327, 0.9115, 0.669], ["Al", 0.4972, 0.3807, 0.2202], ["Al", 0.9455, 0.9367, 0.0023], ["O", 0.1685, 0.2777, 0.595], ["O", 0.0958, 0.4029, 0.1621], ["O", 0.0227, 0.8079, 0.9775], ["Dy", 0.5041, 0.0638, 0.8593], ["Al", 0.1284, 0.0113, 0.21], ["O", 0.145, 0.8991, 0.7782], ["O", 0.8039, 0.8765, 0.9967], ["Dy", 0.3989, 0.5356, 0.7222], ["O", 0.3941, 0.2692, 0.2249], ["O", 0.0715, 0.6189, 0.7902], ["O", 0.722, 0.9142, 0.5105], ["O", 0.0866, 0.4971, 0.5571], ["Al", 0.8193, 0.5427, 0.1467], ["O", 0.3835, 0.0612, 0.0298], ["O", 0.3527, 0.4199, 0.5664], ["O", 0.8364, 0.851, 0.2491], ["O", 0.5208, 0.9069, 0.7237], ["Dy", 0.2081, 0.2646, 0.2558], ["O", 0.5461, 0.5489, 0.5687], ["O", 0.9115, 0.8118, 0.7407], ["Dy", 0.6613, 0.6084, 0.3987], ["Dy", 0.301, 0.2419, 0.7311], ["O", 0.9474, 0.6041, 0.0891], ["O", 0.6126, 0.0908, 0.3985], ["O", 0.0151, 0.2815, 0.3697], ["O", 0.498, 0.2232, 0.7384], ["O", 0.8524, 0.4203, 0.2384]]}, "structure_after_r2scan": {"lattice_angstrom": [[11.521, 0.225, -0.031], [0.225, 11.468, -0.091], [-0.031, -0.091, 11.167]], "sites_fractional": [["O", 0.1424, 0.1358, 0.1122], ["Al", 0.8495, 0.0185, 0.2224], ["Dy", 0.1868, 0.7312, 0.8911], ["Dy", 0.7282, 0.886, 0.7], ["Al", 0.754, 0.071, 0.4809], ["O", 0.5429, 0.5632, 0.8537], ["O", 0.3404, 0.7043, 0.7429], ["Al", 0.8405, 0.3756, 0.7891], ["O", 0.9828, 0.981, 0.144], ["O", 0.9425, 0.2879, 0.7014], ["Dy", 0.0247, 0.1749, 0.5403], ["O", 0.0234, 0.4261, 0.9366], ["O", 0.8585, 0.1883, 0.1696], ["Al", 0.6974, 0.9936, 0.9967], ["O", 0.8683, 0.5232, 0.7658], ["O", 0.3288, 0.0596, 0.779], ["O", 0.732, 0.5034, 0.0188], ["O", 0.2029, 0.9001, 0.1173], ["O", 0.3417, 0.8522, 0.9128], ["Dy", 0.3146, 0.8933, 0.6823], ["O", 0.8769, 0.0434, 0.3808], ["O", 0.8368, 0.2824, 0.9149], ["Al", 0.4786, 0.4415, 0.4874], ["O", 0.7027, 0.7275, 0.8044], ["O", 0.1668, 0.6283, 0.0629], ["O", 0.2687, 0.4282, 0.7977], ["O", 0.5339, 0.6952, 0.0591], ["Dy", 0.516, 0.1126, 0.1705], ["O", 0.3381, 0.9101, 0.4832], ["O", 0.2121, 0.417, 0.3648], ["O", 0.9786, 0.0619, 0.9149], ["Dy", 0.033, 0.4809, 0.337], ["Dy", 0.2112, 0.0369, 0.9348], ["Dy", 0.9143, 0.8471, 0.4207], ["O", 0.5068, 0.4782, 0.3408], ["O", 0.7123, 0.1384, 0.623], ["O", 0.1394, 0.0142, 0.5724], ["O", 0.5699, 0.9104, 0.9924], ["Dy", 0.515, 0.7648, 0.8641], ["O", 0.7004, 0.3672, 0.7239], ["Al", 0.1979, 0.9621, 0.4349], ["Dy", 0.0861, 0.4273, 0.7592], ["O", 0.16, 0.2175, 0.8695], ["O", 0.0516, 0.8035, 0.5571], ["O", 0.9955, 0.666, 0.3451], ["O", 0.7848, 0.2473, 0.422], ["Dy", 0.6634, 0.8126, 0.1834], ["Al", 0.6159, 0.2581, 0.6568], ["O", 0.5914, 0.769, 0.3648], ["Dy", 0.0207, 0.2467, 0.0072], ["Dy", 0.8515, 0.129, 0.7808], ["Al", 0.2081, 0.4072, 0.5169], ["O", 0.4926, 0.9401, 0.2447], ["O", 0.7272, 0.6337, 0.2258], ["Dy", 0.8872, 0.6977, 0.8903], ["Dy", 0.6905, 0.566, 0.7008], ["O", 0.7869, 0.6413, 0.5457], ["Al", 0.6379, 0.2451, 0.3911], ["O", 0.7079, 0.0118, 0.1586], ["O", 0.6162, 0.2827, 0.242], ["Dy", 0.3889, 0.8708, 0.0984], ["Dy", 0.5245, 0.9271, 0.437], ["O", 0.7083, 0.0248, 0.8383], ["O", 0.926, 0.0259, 0.6358], ["O", 0.2011, 0.0828, 0.3343], ["Dy", 0.0473, 0.7626, 0.1788], ["Al", 0.877, 0.2742, 0.3001], ["O", 0.617, 0.1504, 0.0055], ["O", 0.5628, 0.3117, 0.5126], ["Al", 0.5804, 0.5517, 0.0111], ["O", 0.0968, 0.8965, 0.3307], ["O", 0.53, 0.4271, 0.0781], ["Dy", 0.9754, 0.648, 0.6135], ["Al", 0.0726, 0.5121, 0.0545], ["Dy", 0.7115, 0.302, 0.0639], ["Al", 0.034, 0.9117, 0.671], ["Al", 0.491, 0.3816, 0.2181], ["Al", 0.9496, 0.9378, 0.9943], ["O", 0.1743, 0.28, 0.5946], ["O", 0.0912, 0.3954, 0.1562], ["O", 0.0244, 0.8043, 0.9772], ["Dy", 0.5033, 0.0616, 0.8579], ["Al", 0.1275, 0.0084, 0.2081], ["O", 0.1445, 0.8977, 0.7841], ["O", 0.8107, 0.8802, 0.9888], ["Dy", 0.3988, 0.5313, 0.7293], ["O", 0.3937, 0.2692, 0.2241], ["O", 0.0665, 0.6247, 0.7889], ["O", 0.73, 0.919, 0.508], ["O", 0.0823, 0.4945, 0.5535], ["Al", 0.8173, 0.5403, 0.1463], ["O", 0.3862, 0.0592, 0.0329], ["O", 0.3502, 0.4289, 0.5639], ["O", 0.8468, 0.8497, 0.243], ["O", 0.5211, 0.9007, 0.7152], ["Dy", 0.2088, 0.259, 0.2522], ["O", 0.5444, 0.5502, 0.5737], ["O", 0.911, 0.816, 0.7367], ["Dy", 0.6591, 0.6067, 0.4003], ["Dy", 0.2994, 0.2433, 0.7391], ["O", 0.9426, 0.6023, 0.0901], ["O", 0.6134, 0.0959, 0.3986], ["O", 0.014, 0.279, 0.3704], ["O", 0.4963, 0.2269, 0.7442], ["O", 0.8515, 0.4202, 0.242]]}, "run_times": ["r²SCAN and HSE06 on the channel's crystal in our DFT code (8 atoms): 28 s on 16 vCPUs (AMD EPYC).", "melt, quench and vibrations of the glass with PET-MAD, 6 runs (105 atoms): 849 to 992 s each on 4 vCPUs (Intel Xeon).", "r²SCAN relaxation of the glass in our DFT code, 6 runs (105 atoms): 105 to 225 s each on 16 vCPUs (AMD EPYC).", "levels of the glass in our DFT code, once with HSE06 and twice with dielectric-dependent PBE0, 6 runs (105 atoms): 198 to 584 s each on 16 vCPUs (AMD EPYC, Intel Xeon).", "melt and quench of the insulator on the channel with PET-MAD, 10 runs (250 atoms): 512 to 3,224 s each on 16 vCPUs (AMD EPYC, Intel Xeon).", "r²SCAN relaxation of the stack in our DFT code, 10 runs (250 atoms): 255 to 796 s each on 16 vCPUs (AMD EPYC, Intel Xeon)."]}